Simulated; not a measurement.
{"material": "amorphous Sc₀.₈Y₀.₂O₁.₅ on InGaAs₂", "family": "amorphous insulators on silicon, germanium and other cubic channels", "design": {"channel": "InGaAs2", "host": "Sc", "guest": "Y", "share": 0.2, "nitrogen": 0}, "what": "band alignment of amorphous Sc₀.₈Y₀.₂O₁.₅ and InGaAs₂(001), as the mean of 10 stacks", "method": "A stack is periodic, with two abrupt interfaces on InGaAs₂(001), and has no native oxide, interlayer or hydrogen. No fixed charge is added. Both of the channel's faces end in Ga and In. The insulator has just enough extra anions to take the electrons of the faces' cut bonds. The channel is an unstrained, ordered cell of eight atoms, and not a random alloy. The insulator was melted and quenched between the faces by the learned potential PET-MAD, with every mass set to 25 u, under restraints that keep the channel whole, its back bonds free of anions, the anions apart and the film unpolarised. Then r²SCAN relaxed it for up to about eight steps at one k-point, with the channel's inner planes held, and lined up the two sides by the potentials at their atoms. The insulator's edges are medians over 5 cells of the glass alone, which PET-MAD quenched and r²SCAN relaxed. They are from PBE0 with 1/ε∞ of exact exchange, in one snapshot of PET-MAD's zero-point and 300 K vibrations. The channel's edges are HSE06's at r²SCAN's lattice, with the valence edge raised as spin–orbit coupling raises r²SCAN's. The code is our DFT code, but for the channel's lattice and spin–orbit shift and the glass's ε∞, which are VASP's. VASP is version 6.6.1, in our patched build r9 for the channel, and our patched build r10 for the permittivity. Stacks and cells of the glass are tested by their structures, with limits of our own, and those that fail are left out of the means. A stack fails if no chain of bonds leads through its insulator, if it holds a molecule of N₂, or if it partly crystallised. A cell of the glass fails for either of the last two reasons, and also counts as partly crystallised if neighbouring cations' bond-order vectors q₆ overlap by over 0.5 on average. One with a bond between two anions is also run in r²SCAN on 2×2×2 k-points, and fails unless it has a gap of at least 0.5 eV there. Any that fail several tests are counted under only one. The method's own check against measurements was made without these tests. PET-MAD gives forces in two ways, as the gradient of its energy and by a quicker direct prediction, which needn't agree with it. The glass alone was quenched with the gradient. The stacks, and the glasses in the method's own check against measurements, were quenched with the direct forces. On average, the middles of the stacks' films are 91% as dense as the glass. The optical permittivity is from r²SCAN in VASP.", "check_against_measurements": {"summary": "This method failed its check, against internal photoemission from one group on 12 channels and photoemission from seven groups on silicon. Between channels, a change in the insulator's conduction edge over the channel's valence edge was 0.68 eV off (root mean square), where 0.5 was allowed and predicting no change gives 0.70. A change of insulator was 0.69 eV off for electrons, against 0.64, and 0.87 for holes, against 0.92. Without silica, both were about twice as far off as predicting no change. Against internal photoemission, the conduction edges of insulators other than silica lay 0.5 eV too low on silicon, on average, and 0.5 eV too high on germanium. Barriers for holes were 0.7 eV too high on average, and Al₂O₃'s and HfO₂'s on silicon 0.9 to 2.3 eV too high. Nine of the alloy channels weren't compared, SiGe among them. The channel's gap, which the barrier for electrons subtracts, is unchecked, as are the density, the permittivity and the bonds.", "properties": {}}, "caveats": ["The potential feels no long-range field, and it sets where the ions near the interface end up, and so the interface's dipole. Melting eight pairs again in r²SCAN moved their mean barriers by up to 0.7 eV, and the standard errors leave that out.", "A stack has a gap if r²SCAN gives it over 0.3 eV at its one k-point. The others are averaged in, and the mean is unsound if they are the majority.", "By our own rule, a cell is partly crystallised if its cations' strongest Bragg peak is over half a perfect crystal's. Glassy ones have 0.15 to 0.4 of it, and some lie between.", "The hybrid's gaps of these glasses can miss those of real films by about 2 eV either way. Silica's is 9.9 eV against a measured 8.9 (Afanas'ev and Stesmans, 2000)."], "percent_of_stacks_with_a_gap": 100.0, "channel_gap_ev": 0.52, "values": {"electron_barrier_ev": 2.913, "hole_barrier_ev": 2.467, "insulator_gap_ev": 5.9, "density_g_cm3": 3.964, "optical_permittivity": 4.059}, "standard_errors_of_sampling": {"electron_barrier_ev": 0.099, "hole_barrier_ev": 0.11, "insulator_gap_ev": 0.129, "density_g_cm3": 0.041, "optical_permittivity": 0.034}, "standard_deviation_between_stacks_ev": 0.257, "with_the_glass_edges_from": {"r2scan": {"electron_barrier_ev": 2.179, "hole_barrier_ev": 1.627}, "hse06": {"electron_barrier_ev": 2.611, "hole_barrier_ev": 2.312}, "dielectric_dependent_pbe0_at_rest": {"electron_barrier_ev": 2.955, "hole_barrier_ev": 2.693}}, "tests_of_the_structures": {"stacks": {"calculated": 10, "passed": 10}, "cells_of_the_glass": {"calculated": 6, "passed": 5, "partly_crystallised": 1}}, "definitions": "The barrier for holes is the channel's valence edge less the insulator's, and that for electrons is the insulator's conduction edge less the channel's. By our own rule, the glass's valence edge passes over one filled level for every 20 anions, which in oxides usually puts it 0.2 to 0.7 eV under the highest, and with nitrogen can put it further. Its conduction edge passes over up to as many empty levels that are spread over fewer than ten atoms.", "run_times": ["r²SCAN and HSE06 on the channel's crystal in our DFT code (8 atoms): 279 s on 16 vCPUs (AMD EPYC).", "melt and quench of the insulator on the channel with PET-MAD, 10 runs (250 atoms): 659 to 1,429 s each on 16 vCPUs (AMD EPYC, Intel Xeon).", "r²SCAN relaxation of the stack in our DFT code, 10 runs (250 atoms): 231 to 443 s each on 16 vCPUs (AMD EPYC, Intel Xeon).", "melt, quench and vibrations of the glass with PET-MAD, on its energy's gradient, 6 runs (100 atoms): 3,482 to 4,461 s each on 4 vCPUs (AMD EPYC).", "r²SCAN relaxation of the glass in our DFT code, 6 runs (100 atoms): 92 to 617 s each on 16 vCPUs (AMD EPYC, Intel Xeon).", "levels of the glass in our DFT code, once with HSE06 and twice with dielectric-dependent PBE0, 6 runs (100 atoms): 216 to 330 s each on 16 vCPUs (AMD EPYC, Intel Xeon)."]}